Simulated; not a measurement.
{"formula": "Rb3CdSn4", "space_group": "Pmmn", "property": "electric field gradients and quadrupole couplings", "method": {"name": "r²SCAN", "program": "dft", "known_error": "In our tests on 74 crystals, 83 quadrupole couplings of various elements lay typically 10% from the measured ones, and within 25% four times in five, though small ones can be far off."}, "notes": ["The gradients are for atoms at rest. Vzz is the tensor's principal value of largest size. A coupling is the size of eQVzz/h, for the isotope's tabulated quadrupole moment Q (Stone, IAEA, INDC(NDS)-0833, 2021). A site's number counts its element's sites in the structure's order.", "Spin–orbit coupling is left out, which can move the gradients at and beside Sn. In our tests it moved some heavy elements' by next to nothing, and Bi's in Bi₂Se₃ by over half."], "caution": "Some of these results are doubtful; see the notes after them.", "values": {"sites": {"Rb1": {"Vzz_1e21_V_per_m2": 6.25, "asymmetry": 0.08, "Vzz_axis": "along b", "isotope": "87Rb", "quadrupole_coupling_size_MHz": 20.2, "highest_NQR_line_MHz": 10.1}, "Rb2": {"Vzz_1e21_V_per_m2": -3.52, "asymmetry": 0.29, "Vzz_axis": "towards a neighbouring Cd", "isotope": "87Rb", "quadrupole_coupling_size_MHz": 11.4, "highest_NQR_line_MHz": 5.76}, "Cd": {"Vzz_1e21_V_per_m2": -14.0, "asymmetry": 0.58}, "Sn1": {"Vzz_1e21_V_per_m2": -7.84, "asymmetry": 0.68}, "Sn2": {"Vzz_1e21_V_per_m2": 8.25, "asymmetry": 0.61}}}, "structure": {"origin_choice": 2, "cell": {"a": 7.25, "b": 13.621, "c": 6.59}, "sites": [["Rb", "2a", 0.25, 0.25, 0.0564], ["Rb", "4e", 0.25, 0.0086, 0.6783], ["Cd", "2b", 0.25, 0.75, 0.7985], ["Sn", "4e", 0.25, 0.6373, 0.1837], ["Sn", "4f", 0.5006, 0.25, 0.5487]], "relaxed_in": "r²SCAN", "starting_structure": "a guess, made by putting other elements into another crystal's structure, and relaxing or resizing it with learned potentials"}, "ground_state": {"method": "r²SCAN", "program": "dft", "energy_above_hull_meV_per_atom": 19, "magnetic_order": "none"}, "notes_on_the_results": {"notes": ["At Cd, Sn1 and Sn2, a coarser mesh of k-points may change the gradient by up to a quarter, or by 0.04 × 10²¹ V/m² where it is small."]}, "run_times": {"this_property": ["r²SCAN single point with electric field gradients, 2 runs (16 atoms): 31 s (144 k-points) and 68 s (320 k-points) on 16 vCPUs (Intel Xeon)."]}}